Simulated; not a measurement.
{"material": "P6₃/mcm Y₅Si₃(10-10) on I4/mcm Hf₂Si(101)", "family": "joints between two conductors", "design": {"substrate": "Hf2Si", "film": "Y5Si3", "fit": 1}, "method": "One abrupt interface between two stoichiometric slabs in vacuum, at 0 K, with the film strained to the substrate. Indices are on the axes of each space group's standard setting. Each crystal was relaxed beforehand in r²SCAN+rVV10 in VASP. The learned potential PET-MAD ranked its faces and endings, and with D3 chose the arrangement, and but for magnetic metals and some other magnets set the film's thinning and inner displacements and each slab's far face, which DFT holds as they are. r²SCAN+rVV10 in our DFT code (PAW, 480 eV, dipole correction) relaxed up to 6 Å on each side of the interface, and the same atoms of each slab alone, for up to three pairs of endings. The values are those of the pair with the highest work of separation less the cost of its two cuts, which is the potential's less what the bare slabs gain in DFT.", "check_against_measurements": {"summary": "The works were compared with published values for 30 pairs. The 6 pairs of solid elements, whose values rest on estimated surface energies, were 0.27 J/m² off (root mean square), but the 24 of a metal on a carbide, nitride or boride, mostly measured as liquid drops and then raised by 28% (the median by which the solid metals' calculated surface energies exceed their liquids' measured surface tensions), were 1.3 J/m² too high on average, and their differences hardly beat predicting none (1.15 against 1.26 J/m²). The work functions of 41 faces, nearly all of elements, were 0.31 eV off, and 0.11 eV too low on average. Works between other compounds, and the distance, are unchecked. About a fifth of the library was added after this comparison: most of its magnets, ordered alloys and semimetals, every crystal of over 24 atoms, and those with Pr, Nd or a noble gas.", "properties": {"work of separation": {"bar": "missed, with an error in a change of 1.18 J/m², against a bar of 0.45 and 1.44 for predicting no change", "least_change_taken_as_resolved": "1.45 J/m²"}, "contact potential": {"bar": "missed, with an error in a change of 0.41 eV, against a bar of 0.30 and 0.82 for predicting no change", "least_change_taken_as_resolved": "0.45 eV"}}}, "warnings": ["Nothing tests how far the two crystals would react in time, or whether this interface could be grown. Other faces, endings or oxygen contents can give very different values."], "substrate": {"formula": "Hf2Si", "space_group": "I4/mcm", "lattice_lengths_A": [6.538, 6.538, 5.157], "face": "(101)", "cells_in_the_ending": 1, "outer_planes_before_relaxing": "Hf, Si at 0.4 Å, Hf at 0.8 Å, Hf at 2.0 Å", "on_the_relaxed_bare_face": "each element's outermost atom lies at a depth of 0.0 Å for Hf and 0.2 Å for Si", "bare_work_function_eV": 3.5}, "film": {"formula": "Y5Si3", "space_group": "P6_3/mcm", "lattice_lengths_A": [8.437, 8.437, 6.378], "face": "(10-10)", "cells_in_the_ending": 1, "outer_planes_before_relaxing": "Y₂Si₂, Y₂ at 1.8 Å, Y₂ at 2.4 Å, Si₂ at 2.9 Å", "on_the_relaxed_bare_face": "each element's outermost atom lies at a depth of 0.0 Å for Y and 0.3 Å for Si", "note": "The lattice lengths are the unstrained crystal's, and the bare levels the strained film's.", "bare_work_function_eV": 3.03}, "fit": "1 cell of Y₅Si₃(10-10) on 2 of Hf₂Si(101), with [0001] along [010], in 54.4 Å² and 68 atoms; the film is strained by +2.5% and −1.3% in the plane and +0.1% along its normal", "values": {"work_of_separation_J_per_m2": 3.14, "shortest_distance_across_A": 2.43, "contact_potential_eV": -0.47}, "standard_errors": {}, "definitions": {"work_of_separation_J_per_m2": "The energy to part the interface into two relaxed slabs, with the film still strained.", "shortest_distance_across_A": "The shortest distance between an atom of the substrate and one of the film.", "contact_potential_eV": "The film's work function less the substrate's, on the bare faces that join."}, "search": ["the learned potential PET-MAD, with D3's dispersion, relaxed 30 placings of 3 pairs of endings, and has a work of separation of 3.28 J/m² for this one", "Hf₂Si ends, before relaxing and in one cell of its face, in Hf, Si at 0.4 Å, Hf at 0.8 Å, Hf at 2.0 Å", "Y₅Si₃ ends, before relaxing and in one cell of its face, in Y₂Si₂, Y₂ at 1.8 Å, Y₂ at 2.4 Å, Si₂ at 2.9 Å"], "other_endings": ["in the same DFT with Y₅Si₃ ending in Y₂, Y₂ at 0.7 Å, Si₂ at 1.1 Å, Si₂ at 2.6 Å, which ranks 0.11 J/m² behind: contact potential −0.45 eV and work of separation 3.05 J/m², with a bare work function of 3.06 eV for Y₅Si₃ and Y–Si nearest across (its joined cell's furthest atom, of Y, moved 0.41 Å)", "in the same DFT with Y₅Si₃ ending in Si₂, Y₂ at 0.4 Å, Y₂ at 1.1 Å, Y₂Si₂ at 2.9 Å, which ranks 0.33 J/m² behind: contact potential +0.82 eV and work of separation 2.85 J/m², with a bare work function of 4.32 eV for Y₅Si₃ and Si–Si nearest across (its joined cell's furthest atom, of Y, moved 0.61 Å)"], "bonding": "shortest distance across 2.43 Å (Si–Si, the film's atom first); contacts within 1.17 times their covalent radii and 0.7 Å of both atoms' shortest: Si–Si 3.7 per nm² at 2.43–2.50 Å, Si–Hf 7.3 per nm² at 2.64–2.92 Å, Y–Si 3.7 per nm² at 2.91 Å, Y–Hf 20.2 per nm² at 3.00–4.03 Å", "structure": {"cell_A": [[-4.037, 5.142, 0.0], [-6.549, -5.142, 0.0], [0.0, 0.0, 38.4]], "symbols": "Hf Si Hf Hf Si Hf Hf Si Hf Hf Si Hf Hf Si Hf Hf Si Hf Hf Si Hf Hf Si Hf Hf Si Hf Hf Si Hf Hf Si Hf Hf Si Hf Y Y Y Y Si Si Si Si Y Y Y Y Y Y Si Si Y Y Y Y Si Si Si Si Y Y Y Y Y Y Si Si", "substrate_atoms": 36, "positions_from_the_learned_potential_A": [[-7.57, -0.44, 6.79], [-4.89, 0.24, 6.93], [-3.61, 2.63, 7.49], [-7.57, -3.09, 8.64], [-6.18, -0.7, 9.08], [-3.52, 0.08, 9.42], [-3.55, 2.68, 10.71], [-7.45, -1.69, 11.08], [-0.77, 0.69, 11.48], [-3.53, 0.08, 12.73], [-2.16, 2.47, 13.11], [-6.06, -1.89, 13.48], [-0.77, 0.71, 14.74], [-3.42, 1.48, 15.14], [-8.57, -1.29, 15.53], [-6.02, -1.87, 16.78], [-4.66, 0.52, 17.27], [-1.94, 1.14, 17.45], [-2.28, -0.44, 6.79], [-10.19, 0.24, 6.93], [-4.86, -2.51, 7.49], [-6.31, 2.05, 8.64], [-4.92, 4.44, 9.08], [-8.82, 0.08, 9.42], [-4.8, -2.46, 10.71], [-6.19, 3.45, 11.08], [-6.07, 0.69, 11.48], [-8.83, 0.08, 12.72], [-3.4, -2.67, 13.11], [-4.8, 3.24, 13.49], [-6.05, 0.7, 14.78], [-4.69, -3.66, 15.1], [-3.29, -1.27, 15.54], [-4.78, 3.24, 16.83], [-9.96, 0.44, 17.08], [-7.35, 1.24, 17.4], [-4.49, 1.59, 31.61], [-0.79, 0.33, 31.61], [-7.93, 0.97, 31.02], [-5.92, -1.61, 31.01], [-2.91, -1.32, 30.72], [-8.93, -1.89, 30.72], [-5.64, 0.7, 29.11], [-6.2, -3.91, 29.11], [-4.66, 3.53, 28.65], [-2.64, 0.96, 28.66], [-4.1, -2.27, 27.99], [-7.73, -0.95, 27.99], [-5.33, 0.92, 26.23], [-6.5, -4.14, 26.23], [-2.97, 2.78, 26.23], [-2.32, -0.85, 26.23], [-7.72, -0.95, 24.45], [-4.11, -2.27, 24.45], [-4.67, 3.53, 23.79], [-2.64, 0.96, 23.78], [-6.16, -3.99, 23.36], [-5.63, 0.74, 23.33], [-8.96, -1.84, 21.83], [-2.9, -1.33, 21.87], [-7.86, 0.99, 21.28], [-5.92, -1.66, 21.58], [-0.85, 0.31, 20.7], [-4.42, 1.67, 20.46], [-8.67, -1.37, 18.95], [-3.31, -1.36, 19.0], [-6.06, -0.24, 19.17], [-5.58, -3.35, 19.05]], "relaxed_positions_A": [[-7.57, -0.44, 6.79], [-4.89, 0.24, 6.93], [-3.61, 2.63, 7.49], [-7.57, -3.09, 8.64], [-6.18, -0.7, 9.08], [-3.52, 0.08, 9.42], [-3.55, 2.68, 10.71], [-7.45, -1.69, 11.08], [-0.77, 0.69, 11.48], [-3.54, 0.08, 12.74], [-2.16, 2.47, 13.12], [-6.06, -1.89, 13.47], [-0.79, 0.71, 14.76], [-3.42, 1.49, 15.14], [-8.57, -1.29, 15.54], [-6.04, -1.87, 16.78], [-4.67, 0.53, 17.26], [-1.98, 1.15, 17.46], [-2.28, -0.44, 6.79], [-10.19, 0.24, 6.93], [-4.86, -2.51, 7.49], [-6.31, 2.05, 8.64], [-4.92, 4.44, 9.08], [-8.82, 0.08, 9.42], [-4.8, -2.46, 10.71], [-6.19, 3.45, 11.08], [-6.07, 0.69, 11.48], [-8.83, 0.08, 12.73], [-3.42, -2.68, 13.12], [-4.8, 3.24, 13.49], [-6.06, 0.7, 14.79], [-4.69, -3.65, 15.1], [-3.3, -1.28, 15.56], [-4.78, 3.24, 16.79], [-9.99, 0.44, 17.11], [-7.36, 1.25, 17.41], [-4.47, 1.6, 31.64], [-0.77, 0.33, 31.64], [-7.92, 0.97, 31.05], [-5.91, -1.6, 31.04], [-2.89, -1.32, 30.75], [-8.91, -1.88, 30.75], [-5.62, 0.7, 29.14], [-6.18, -3.91, 29.14], [-4.65, 3.54, 28.68], [-2.63, 0.97, 28.69], [-4.08, -2.26, 28.02], [-7.72, -0.94, 28.02], [-5.32, 0.93, 26.26], [-6.48, -4.13, 26.26], [-2.95, 2.79, 26.26], [-2.3, -0.84, 26.26], [-7.71, -0.94, 24.48], [-4.09, -2.27, 24.48], [-4.65, 3.54, 23.82], [-2.63, 0.97, 23.81], [-6.15, -3.98, 23.4], [-5.61, 0.73, 23.36], [-8.94, -1.86, 21.86], [-2.9, -1.3, 21.89], [-7.84, 0.99, 21.34], [-5.9, -1.65, 21.6], [-0.83, 0.32, 20.73], [-4.37, 1.65, 20.47], [-8.69, -1.38, 18.96], [-3.29, -1.35, 19.0], [-6.07, -0.22, 19.19], [-5.53, -3.35, 19.08]], "largest_force_eV_per_A": 0.047}, "run_times": ["structure search with the learned potential PET-MAD and D3 (68 atoms): 153 s on 16 vCPUs (Intel Xeon).", "r²SCAN+rVV10 relaxation of a slab in our DFT code, 7 runs (32 to 68 atoms): 57 to 372 s each on 16 vCPUs (AMD EPYC, Intel Xeon).", "r²SCAN+rVV10 single point of a slab in our DFT code, 6 runs (32 to 68 atoms): 54 to 266 s each on 16 vCPUs (Intel Xeon).", "r²SCAN+rVV10 single point of a slab in our DFT code (32 atoms): 145 s on 16 vCPUs (Intel Xeon)."]}